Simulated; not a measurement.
{"formula": "TaPt6In", "space_group": "P4/mmm", "property": "electric field gradients and quadrupole couplings", "method": {"name": "r²SCAN", "program": "dft", "known_error": "These runs use's own PAW data, which differ from the ground state's."}, "notes": ["The gradients are for atoms at rest. Vzz is the tensor's principal value of largest size. A coupling is the size of eQVzz/h, for the isotope's tabulated quadrupole moment Q (Stone, IAEA, INDC(NDS)-0833, 2021). A site's number counts its element's sites in the structure's order.", "Spin–orbit coupling is left out, which can move the gradients at and beside Ta, Pt and In. In our tests it moved some heavy elements' by next to nothing, and Bi's in Bi₂Se₃ by over half."], "caution": "Some of these results are doubtful; see the notes after them.", "values": {"sites": {"Ta": {"Vzz_1e21_V_per_m2": -1.9, "asymmetry": 0.0, "isotope": "181Ta", "quadrupole_coupling_size_MHz": 146, "highest_NQR_line_MHz": 31.2}, "Pt1": {"Vzz_1e21_V_per_m2": -10.3, "asymmetry": 0.0, "Vzz_axis": "along c"}, "Pt2": {"Vzz_1e21_V_per_m2": -12.5, "asymmetry": 0.0, "Vzz_axis": "along c"}, "Pt3": {"Vzz_1e21_V_per_m2": -13.6, "asymmetry": 0.14, "Vzz_axis": "at right angles to c"}, "In": {"Vzz_1e21_V_per_m2": 2.98, "asymmetry": 0.0, "isotope": "115In", "quadrupole_coupling_size_MHz": 55.6, "highest_NQR_line_MHz": 9.26}}}, "structure": {"cell": {"a": 3.994, "c": 7.979}, "sites": [["Ta", "1a", 0, 0, 0], ["Pt", "1c", 0.5, 0.5, 0], ["Pt", "1d", 0.5, 0.5, 0.5], ["Pt", "4i", 0, 0.5, 0.2382], ["In", "1b", 0, 0, 0.5]], "relaxed_in": "r²SCAN", "starting_structure": "a calculated one from the Alexandria database"}, "ground_state": {"method": "r²SCAN", "program": "dft", "energy_above_hull_meV_per_atom": 0, "magnetic_order": "none"}, "notes_on_the_results": {"notes": ["By Löwdin's projections in the DFT code, Pt1's d orbitals hold 8.94 electrons, and dxy + dx²−y² − (dxz + dyz)/2 − dz² is −0.09, with z along the axis of Vzz; Pt2's d orbitals hold 9.09 electrons, and dxy + dx²−y² − (dxz + dyz)/2 − dz² is +0.03, with z along the axis of Vzz; Pt3's d orbitals hold 8.99 electrons, and dxy + dx²−y² − (dxz + dyz)/2 − dz² is −0.04, with z along the axis of Vzz. These counts move charge from anions to cations, so they compare only between sites with like neighbours, and to about 0.03 electron. A positive imbalance makes Vzz more positive, but uneven p orbitals, which aren't counted, often outweigh it.", "The gradient at Pt1, Pt2 and Pt3 is what is left of large parts that cancel.", "At Ta and In, a coarser mesh of k-points may change the gradient by up to a quarter, or by 0.04 × 10²¹ V/m² where it is small.", "We haven't compared a gradient at Pt1, Pt2 and Pt3 with measurement, so the known error doesn't cover it."]}, "run_times": {"this_property": ["r²SCAN single point with electric field gradients (8 atoms, 3,150 k-points): 49 s on 4 vCPUs (Intel Xeon).", "r²SCAN single point with electric field gradients on a coarser k-mesh as a check (8 atoms, 1,440 k-points): 1.9 min on 4 vCPUs (Intel Xeon).", "r²SCAN single point (8 atoms, 648 k-points): 25 s on 4 vCPUs (AMD EPYC).", "Together these used 12 vCPU-minutes."]}}